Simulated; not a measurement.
{"formula": "Ag3MgF7", "space_group": "C2/m", "property": "electric field gradients and quadrupole couplings", "method": {"name": "r²SCAN", "program": "dft", "known_error": "In our tests on 74 crystals, none a known magnet or with a U, 83 quadrupole couplings lay typically 10% from the measured ones, but small ones can be far off, and in four salts with nearly degenerate d orbitals Fe's Mössbauer splittings were mostly 1.6 to 3 times too large."}, "notes": ["The gradients are for atoms at rest. Vzz is the tensor's principal value of largest size. A coupling is the size of eQVzz/h, for the isotope's tabulated quadrupole moment Q (Stone, IAEA, INDC(NDS)-0833, 2021). A site's number counts its element's sites in the structure's order.", "The gradients are those of the magnetic state, whose order, uneven filling of the orbitals or slight distortion can give a site a gradient or an asymmetry that the structure's symmetry forbids. Where it makes a site's atoms differ, the largest is given. An NQR line leaves out the hyperfine field of that order, which would split it.", "The remaining notes are on the crystal's structure and ground state.", "r²SCAN can choose the wrong magnetic order, or give one to a crystal that really has none."], "caution": "Some of these results are doubtful; see the notes after them.", "values": {"sites": {"Ag1": {"Vzz_1e21_V_per_m2": -5.99, "asymmetry": 0.84}, "Ag2": {"Vzz_1e21_V_per_m2": 15.8, "asymmetry": 0.95}, "Mg": {"Vzz_1e21_V_per_m2": 1.09, "asymmetry": 0.14, "Vzz_axis": "at 72° to its shortest bond (to F)", "isotope": "25Mg", "quadrupole_coupling_size_MHz": 5.26, "highest_NQR_line_MHz": 1.57}, "F1": {"Vzz_1e21_V_per_m2": 16.2, "asymmetry": 0.42}, "F2": {"Vzz_1e21_V_per_m2": 4.47, "asymmetry": 0.17}, "F3": {"Vzz_1e21_V_per_m2": 10.1, "asymmetry": 0.36}}}, "structure": {"cell": {"a": 7.498, "b": 7.769, "c": 5.498, "beta": 113.63}, "sites": [["Ag", "2a", 0, 0, 0], ["Ag", "4h", 0, 0.2765, 0.5], ["Mg", "2b", 0, 0.5, 0], ["F", "2c", 0, 0, 0.5], ["F", "4i", 0.3342, 0, 0.2029], ["F", "8j", 0.1381, 0.3042, 0.2402]], "relaxed_in": "r²SCAN", "starting_structure": "a calculated one from the Alexandria database"}, "ground_state": {"method": "r²SCAN", "program": "dft", "energy_above_hull_meV_per_atom": 74, "magnetic_order": "antiferromagnetic"}, "notes_on_the_results": {"notes": ["Where the asymmetry is near 1, Vzz's sign and axis say little.", "The remaining notes are on the crystal's structure and ground state.", "The crystal's relaxation began in space group Cm with 11 atoms in the primitive cell, and ended within 0.03 Å of the higher symmetry of space group C2/m.", "Started from a learned potential's guess instead, DFT relaxes the crystal into another form, with space group P-1 and 13.52 Å³ per atom, which is 5 meV per atom lower, and which the energy above the hull doesn't count.", "Without a U, the gap in r²SCAN of a compound with moments on an open d shell can be several times too narrow."]}, "run_times": {"this_property": ["r²SCAN single point with electric field gradients (11 atoms, 648 k-points, spin-polarised): 96 s on 16 vCPUs (AMD EPYC)."]}}